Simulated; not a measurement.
{"formula": "Li2WO3(TeO3)", "space_group": "P2_1/c", "property": "relaxed structure and ground state", "method": {"name": "LDA", "program": "dft", "in_general": "The crystal is relaxed with density functional theory in a plane-wave PAW code, using LDA, the local density approximation, with spin. DFT starts from a learned potential's guess (PET-MAD or PET-OMat) where that lies near the starting structure, and from the starting structure too where the guess goes far. A few collinear magnetic orders are tried wherever a moment survives, and the relaxation keeps the starting symmetry unless such an order lowers it. All this is at 0 K, for perfectly ordered crystals, without zero-point energy, spin–orbit coupling, a Hubbard U or long-range dispersion forces.", "caveats": ["Its PAW files were made for PBE, and in tests two programs' LDA formation energies typically differed by 0.01 eV per atom, and by 0.02 in oxides."]}, "structure": {"cell": {"a": 5.276, "b": 12.72, "c": 8.332, "beta": 125.42}, "sites": [["Li", "4e", 0.0478, 0.0695, 0.2378], ["Li", "4e", 0.2669, 0.1526, 0.0252], ["W", "4e", 0.4783, 0.0928, 0.7591], ["Te", "4e", 0.1876, 0.6999, 0.9366], ["O", "4e", 0.13, 0.0547, 0.7389], ["O", "4e", 0.1806, 0.6927, 0.7002], ["O", "4e", 0.2298, 0.2466, 0.695], ["O", "4e", 0.3063, 0.025, 0.1551], ["O", "4e", 0.3413, 0.0969, 0.5081], ["O", "4e", 0.3307, 0.6546, 0.465]], "relaxed_in": "LDA", "starting_structure": "a measured one from the Crystallography Open Database", "before_relaxation": {"space_group": "P2_1/c", "cell": {"a": 5.395, "b": 12.944, "c": 8.527, "beta": 124.87}, "sites": [["Li", "4e", 0.043, 0.068, 0.2361], ["Li", "4e", 0.265, 0.146, 0.0212], ["W", "4e", 0.4721, 0.0929, 0.7549], ["Te", "4e", 0.1828, 0.7042, 0.9321], ["O", "4e", 0.1566, 0.0557, 0.7604], ["O", "4e", 0.1961, 0.6929, 0.7114], ["O", "4e", 0.2197, 0.2482, 0.6932], ["O", "4e", 0.3086, 0.0201, 0.1636], ["O", "4e", 0.3123, 0.0929, 0.5081], ["O", "4e", 0.331, 0.6574, 0.4691]]}}, "values": {"volume_Å3_per_atom": 11.39, "density_g_per_cm3": 6.14, "formation_energy_eV_per_atom": -2.153, "band_gap_eV": 3.31, "least_direct_gap_eV": 3.37, "magnetic_order": "none"}, "measured": ["Measured at 293 K: a = 5.395 Å, b = 12.944 Å, c = 8.527 Å and β = 124.87° (Nguyen and Halasyamani, Inorganic Chemistry, 2012; COD 4330276). The relaxed volume is 6.7% smaller. In the measured cell, the relaxed fractional coordinates put every atom within 0.17 Å of its measured place."], "notes_on_the_results": {"notes": ["Relaxed Li₂WO₃(TeO₃): space group P2_1/c, 40 atoms in the primitive cell, 11.39 Å³ per atom, 6.14 g/cm³", "Neighbours: Li1 and Li2 have 5 O (4 at 1.88 to 2.08 and 1 at 2.40 to 2.63 Å) [more O from 2.93 Å]. W has 6 O (3 at 1.76 to 1.81 and 3 at 2.06 to 2.24 Å) [WO₆ octahedron, uneven bonds, angles 76 to 103°]. Te has 4 O (3 at 1.90 to 1.96 and 1 at 2.35 Å). O1 has 1 W at 1.81 Å, 2 Li at 1.90 and 2.40 Å and 1 Te at 2.35 Å. O2 has 1 Te at 1.95 Å, 1 Li at 2.05 Å and 1 W at 2.06 Å. O3 has 1 Te at 1.90 Å, 2 Li at 2.00 and 2.63 Å and 1 W at 2.24 Å. O4 has 1 W at 1.76 Å and 2 Li at 1.89 and 1.94 Å. O5 has 1 W at 1.77 Å and 1 Li at 1.88 Å. O6 has 1 Te at 1.96 Å, 2 Li at 2.03 and 2.08 Å and 1 W at 2.06 Å. The shortest Li–Li distance is 2.82 Å and Li–W 3.10 Å.", "Formation energy: −2.153 eV per atom, from bcc Li (space group Im-3m), bcc W (space group Im-3m), trigonal Te (space group P3_121) and O₂ molecules.", "Magnetism: no moments survive from a start with parallel spins.", "Band gap (LDA): 3.31 eV, indirect, from Γ to the zone-boundary point k = (0, 0.5, 0.5). The least direct gap is 3.37 eV, at Γ. Here k is in the reciprocal axes of the conventional cell."]}, "run_times": {"this_calculation": ["The learned potential PET-MAD, first guess at the structure, which DFT may not use (40 atoms): 13 s on 4 vCPUs (Intel Xeon).", "LDA single point (40 atoms, 20 k-points, spin-polarised): 25 s on 4 vCPUs (AMD EPYC).", "LDA single point (40 atoms, 80 k-points): 10 s on 16 vCPUs (AMD EPYC).", "LDA relaxation (40 atoms, 20 k-points, 13 steps): 44 s on 16 vCPUs (AMD EPYC).", "LDA single point with band energies, 2 runs (40 atoms, 24 k-points): 17 s (bands at 21 k-points) and 18 s (bands at 80 k-points) on 16 vCPUs.", "Together these used 26 vCPU-minutes."]}}